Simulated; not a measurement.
{"formula": "Zr4GeC3", "space_group": "P6_3/mmc", "property": "relaxed structure and formation energy", "method": {"name": "r²SCAN", "program": "dft", "known_error": "On alloys and other crystals with few anions or none in our tests, it missed measured formation enthalpies by 0.05 eV per atom and volumes by 1.5% on average. Its competing phases and elements may have used any of our builds. Put on one zero, their energies agreed within 0.13 meV per atom in nine of ten, but about one magnetic run in fifty ended in another state."}, "notes": ["A learned potential took the relaxation's first steps, and DFT finished it. No distortion of lower symmetry was looked for, except any that an order of spins or orbitals brings, so the crystal may be unstable against one.", "The hull is built from a list of measured and predicted phases of these elements, in the same method. Most of those were relaxed by a learned potential and then loosely by DFT, which in a few left the potential's cell as it was.", "In our tests the cohesive energies of 22 transition metals missed by 0.4 eV per atom on average, and a compound carries its elements' errors in proportion.", "The states at the Fermi level are averaged over about 0.1 eV.", "A label such as Zr1 counts that element's sites, in the structure's order.", "The formation energy is relative to ω-Zr (lower in r²SCAN than its usual form), diamond Ge and graphite.", "Our list of phases has no other structure of this formula, so none was compared."], "values": {"formation_energy_eV_per_atom": -0.979, "energy_above_hull_meV_per_atom": 0, "cohesive_energy_eV_per_atom": 7.16, "band_gap_eV": 0.0, "states_at_fermi_level_per_eV_per_atom": 0.24, "unenhanced_sommerfeld_coefficient_mJ_per_K2_per_mol_of_atoms": 0.55, "density_g_per_cm3": 6.62, "volume_Å3_per_atom": 14.84, "magnetic_order": "none", "dimensions_of_bonding": 3, "is_polar": false, "nearest_neighbours_Å": {"Zr–C": 2.27, "Zr–Ge": 2.89}, "neighbours": {"Zr1": "3 C at 2.27 Å, 3 Ge at 2.89 Å and 9 Zr (3 at 3.27 and 6 at 3.35 Å)", "Zr2": "6 C (3 at 2.34 and 3 at 2.42 Å) and 12 Zr (3 at 3.26, 3 at 3.27 and 6 at 3.35 Å) [ZrC₆ octahedron]", "Ge": "6 Zr at 2.89 Å [distorted trigonal prism]", "C1": "6 Zr at 2.34 Å", "C2": "6 Zr (3 at 2.27 and 3 at 2.42 Å)"}, "shortest_distances_of_other_pairs_Å": {"Ge–Ge": 3.35}, "lowest_mixture_of_other_formulas": [{"formula": "Zr3GeC2", "space_group": "P6_3/mmc", "share_of_atoms": 0.75, "formation_energy_eV_per_atom": -0.967, "structure_is_by_analogy": true}, {"formula": "ZrC", "space_group": "Fm-3m", "share_of_atoms": 0.25, "formation_energy_eV_per_atom": -1.003, "structure_is_from": "the Materials Project"}], "energy_above_that_mixture_meV_per_atom": -3}, "structure": {"cell": {"a": 3.355, "c": 24.365}, "sites": [["Zr", "4e", 0, 0, 0.162], ["Zr", "4f", "1/3", "2/3", 0.0539], ["Ge", "2c", "1/3", "2/3", 0.25], ["C", "2a", 0, 0, 0], ["C", "4f", "1/3", "2/3", 0.6137]], "relaxed_in": "r²SCAN", "before_relaxation": {"source": "a calculated one from the Open Quantum Materials Database", "space_group": "P6_3/mmc", "cell": {"a": 3.359, "c": 24.466}, "sites": [["Zr", "4e", 0, 0, 0.1617], ["Zr", "4f", "1/3", "2/3", 0.0539], ["Ge", "2c", "1/3", "2/3", 0.25], ["C", "2a", 0, 0, 0], ["C", "4f", "1/3", "2/3", 0.6134]]}}, "notes_on_the_results": {"notes": ["Through its 3 C, Zr1 shares edges with 3 Zr, and corners with 9 Zr (Zr–C–Zr 95 to 174°). Through its 6 C, Zr2 shares edges with 12 Zr, and corners with 6 Zr (Zr–C–Zr 174 to 180°). That count leaves out Ge.", "The relaxed crystal is itself among the listed phases, one from OQMD.", "No lower state came from starting with parallel spins.", "Its electrons could fill whole bands, but these overlap the next by at least 1.43 eV."]}, "run_times": {"relaxation_and_ground_state": ["The learned potential PET-MAD, first guess at the structure, which DFT may not use (16 atoms): 11 s on 4 vCPUs (AMD EPYC).", "r²SCAN single point, 5 runs (16 atoms): from 13 s (49 k-points, spin-polarised) to 25 s (450 k-points) on 4 vCPUs (AMD EPYC), summing to 96 s.", "r²SCAN relaxation (16 atoms, 242 k-points, 4 steps): 10 s on 16 vCPUs (AMD EPYC).", "r²SCAN single point with band energies (16 atoms, 288 k-points, bands at 106 k-points): 12 s on 16 vCPUs (AMD EPYC).", "Together these used 13 vCPU-minutes."]}}